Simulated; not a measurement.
{"material": "amorphous Si₅₂Y₂₉K₁₃Ca₆ oxide", "family": "silicate glasses and oxynitrides", "design": {"base": "Si", "second": "K", "second_percent": 13, "third": "Ca", "third_percent": 6, "fourth": "Y", "fourth_percent": 29, "nitrogen": 0}, "nominal_atomic_percent": {"Ca": 2.31, "K": 5.0, "O": 61.54, "Si": 20.0, "Y": 11.15}, "method": "One cell of this glass, which learned potentials quenched from the melt and DFT then relaxed. One cell's values scatter about the glass's. Springs kept the hot anions from pairing. So fast a quench leaves more disorder than a real glass has, and the composition may really crystallise or unmix. VASP then calculated the cells in r²SCAN+rVV10 at one k-point, without spin. A learned potential proposes how the ions follow a strain or a field, and directions in which it slides are pinned. That can leave one cell's modulus a fifth too high. The moduli are Voigt's averages, an upper bound. Neighbours are counted within 1.32 times the cation's usual distance to its three nearest anions, and their means are over the cations. The mean bond length averages each kind of bond's median. The formation energy is from the elements' crystals and molecules, with no correction. The electrons' responses are plain r²SCAN's. The spectrum is of independent electrons on a finer mesh, with the empty bands raised by HSE06's shift. Tauc's line is fitted where α is 30,000 to 200,000 per cm, and no gap is given where it ends well below the cells' lowest transitions. The index is at 633 nm, from ε∞ in a finite field, with that spectrum's dispersion.", "check_against_measurements": {"summary": "Against measurements on dense films and bulk glasses of oxides and oxynitrides, this method's mean error, and its root-mean-square error in a change, were: density 1% low and 5% (45 cases); Young's modulus 18% low and 21% (29 cases); index 1% high and 3% (34 cases); dielectric constant κ 3% low and 37% (76 cases); Tauc gap 13% low and 23% (31 cases, and 1 with no value). Over amorphous materials of all sorts, they were 1% high and 2% for 50 bond lengths, and 1% high and 13% for 53 coordination numbers. No formation energy or thermal conductivity was compared.", "properties": {"density": {"bar": "met", "least_change_taken_as_resolved": "12%"}, "Young's modulus": {"bar": "missed, with an error in a change of 21% (23% among films), against a bar of 11% and 64% for predicting no change", "least_change_taken_as_resolved": "26%"}, "refractive index": {"bar": "missed, with an error in a change of 4.1% among films, against a bar of 3.5% and 19% for predicting no change", "least_change_taken_as_resolved": "7%"}, "dielectric constant κ": {"bar": "missed, with an error in a change of 37% (45% among films), against a bar of 15% and 90% for predicting no change", "least_change_taken_as_resolved": "45%"}, "Tauc gap": {"bar": "missed, with an error in a change of 23%, against a bar of 9% and 39% for predicting no change", "least_change_taken_as_resolved": "26%"}, "mean bond length": {"bar": "missed, with an error in a change of 2.7% among films, against a bar of 2% and 22% for predicting no change", "least_change_taken_as_resolved": "4%"}, "mean coordination number": {"bar": "missed, with an error in a change of 13% (15% among films), against a bar of 10% and 69% for predicting no change", "least_change_taken_as_resolved": "17%"}}}, "atoms_in_the_cell": {"Ca": 2, "K": 5, "O": 61, "Si": 20, "Y": 11}, "density_g_per_cm3": 3.308, "youngs_modulus_gpa": 68.099, "mean_coordination": 5.368, "mean_bond_length_angstrom": 2.186, "formation_energy_ev_per_atom": -3.233, "bulk_modulus_gpa": 58.081, "shear_modulus_gpa": 26.1, "failures": [], "structure_from_the_learned_potential": {"cubic_cell_side_angstrom": 11.259, "positions_angstrom": {"Ca": [[10.523, 10.374, 10.829], [4.758, 7.905, 0.102]], "K": [[0.795, 3.194, 9.883], [9.009, 2.282, 2.384], [6.151, 8.319, 3.332], [3.75, 8.728, 6.832], [7.007, 7.766, 8.282]], "O": [[7.782, 4.132, 4.363], [8.818, 1.281, 5.486], [9.811, 5.698, 5.591], [4.893, 1.479, 8.62], [3.91, 0.489, 4.152], [7.944, 4.528, 1.694], [5.448, 3.67, 0.855], [2.606, 5.864, 2.843], [8.505, 5.275, 9.407], [2.602, 7.626, 9.015], [8.795, 8.775, 10.429], [10.564, 10.133, 5.789], [5.381, 5.948, 9.774], [2.1, 9.906, 4.723], [8.126, 10.746, 3.633], [2.395, 2.472, 7.831], [7.729, 3.957, 7.128], [1.181, 5.584, 5.235], [0.604, 8.753, 10.172], [4.771, 3.907, 7.793], [7.124, 7.17, 0.502], [3.256, 9.555, 10.558], [2.159, 3.198, 3.406], [1.542, 1.032, 5.437], [9.948, 6.989, 0.554], [7.494, 0.864, 8.735], [11.028, 3.095, 4.197], [8.903, 0.765, 10.912], [0.349, 2.244, 1.695], [3.268, 9.022, 2.46], [7.248, 6.612, 5.829], [6.845, 3.255, 9.535], [4.185, 2.013, 6.154], [10.288, 0.363, 8.713], [2.997, 5.142, 9.063], [0.231, 4.726, 2.097], [5.877, 5.488, 3.289], [1.779, 0.29, 2.782], [6.641, 1.45, 2.037], [1.324, 0.204, 0.257], [1.912, 10.068, 8.254], [7.932, 10.124, 6.209], [9.312, 2.742, 8.963], [9.244, 8.186, 5.075], [4.012, 1.674, 1.441], [11.251, 3.978, 6.803], [0.151, 6.579, 7.58], [10.584, 11.074, 1.921], [2.875, 6.57, 0.176], [8.366, 6.47, 3.436], [2.851, 7.571, 4.712], [5.268, 2.896, 4.096], [4.875, 6.332, 7.229], [8.634, 8.995, 1.765], [0.749, 8.278, 3.032], [9.45, 8.53, 7.757], [0.74, 5.91, 10.277], [5.962, 1.223, 10.92], [5.561, 9.882, 1.031], [6.247, 0.588, 5.227], [3.605, 4.891, 5.05]], "Si": [[2.275, 6.304, 9.95], [0.631, 3.393, 2.854], [0.667, 0.665, 1.632], [8.596, 7.905, 0.54], [7.468, 5.104, 3.088], [11.253, 5.572, 6.405], [8.618, 6.676, 5.03], [3.983, 2.455, 7.702], [8.155, 3.886, 8.665], [2.325, 0.201, 4.304], [5.0, 1.511, 4.823], [9.017, 1.147, 9.342], [4.522, 5.423, 8.498], [7.807, 0.107, 5.108], [6.278, 1.695, 9.415], [5.524, 2.055, 1.058], [2.577, 5.992, 4.444], [2.069, 9.104, 9.554], [9.319, 9.257, 6.374], [2.23, 8.663, 3.619]], "Y": [[0.836, 6.556, 1.319], [4.097, 4.098, 2.675], [10.332, 7.214, 9.402], [3.507, 10.792, 1.101], [10.056, 9.53, 3.364], [9.329, 3.316, 5.642], [1.807, 3.25, 5.655], [5.882, 4.861, 5.711], [0.548, 11.231, 7.173], [7.398, 10.887, 1.172], [6.944, 5.057, 11.134]]}}, "structure_relaxed_by_dft": {"cubic_cell_side_angstrom": 11.189, "positions_angstrom": {"Ca": [[10.466, 10.363, 10.626], [4.654, 7.856, 0.386]], "K": [[0.741, 3.114, 9.831], [8.947, 2.295, 2.332], [6.135, 8.382, 3.521], [3.613, 8.578, 6.81], [6.812, 7.75, 8.263]], "O": [[7.769, 4.08, 4.304], [8.775, 1.307, 5.714], [9.738, 5.665, 5.64], [4.868, 1.393, 8.546], [3.933, 0.451, 4.0], [7.976, 4.566, 1.651], [5.497, 3.655, 0.838], [2.579, 5.813, 2.76], [8.443, 5.312, 9.286], [2.541, 7.533, 8.959], [8.476, 9.184, 10.749], [10.573, 10.103, 5.926], [5.316, 5.788, 9.675], [2.135, 9.821, 4.62], [8.25, 10.8, 3.723], [2.308, 2.215, 7.754], [7.587, 4.009, 7.02], [1.16, 5.596, 5.145], [0.601, 8.621, 10.23], [4.64, 3.782, 7.683], [7.008, 7.165, 0.502], [3.263, 9.429, 10.54], [2.134, 3.163, 3.306], [1.548, 1.027, 5.286], [9.779, 7.061, 0.436], [7.487, 0.869, 8.644], [10.955, 3.078, 4.158], [8.935, 0.974, 10.818], [0.296, 2.194, 1.655], [3.278, 8.9, 2.338], [7.172, 6.627, 5.794], [6.798, 3.243, 9.44], [4.107, 1.873, 6.069], [10.272, 0.439, 8.626], [2.908, 5.028, 8.963], [0.172, 4.691, 2.03], [5.873, 5.472, 3.234], [1.768, 0.24, 2.671], [6.655, 1.407, 2.012], [1.327, 0.24, 0.145], [1.872, 10.004, 8.293], [7.905, 10.052, 6.262], [9.256, 2.817, 8.742], [9.268, 8.153, 5.172], [4.023, 1.73, 1.444], [0.072, 3.964, 6.758], [0.209, 6.582, 7.528], [10.506, 10.915, 1.803], [2.823, 6.455, 0.166], [8.381, 6.439, 3.463], [2.915, 7.504, 4.62], [5.248, 2.879, 4.078], [4.782, 6.22, 7.142], [8.475, 8.812, 2.064], [0.761, 8.191, 2.994], [9.348, 8.501, 7.885], [0.688, 5.794, 10.202], [5.931, 1.198, 10.83], [5.558, 9.87, 1.096], [6.238, 0.559, 5.201], [3.563, 4.813, 4.966]], "Si": [[2.228, 6.197, 9.87], [0.596, 3.361, 2.785], [0.639, 0.622, 1.532], [8.438, 7.966, 0.66], [7.476, 5.096, 3.059], [0.035, 5.556, 6.366], [8.579, 6.674, 5.057], [3.908, 2.305, 7.618], [8.052, 3.928, 8.541], [2.342, 0.181, 4.185], [4.993, 1.461, 4.748], [8.999, 1.242, 9.229], [4.442, 5.294, 8.407], [7.822, 0.136, 5.198], [6.256, 1.67, 9.328], [5.557, 2.038, 1.043], [2.567, 5.941, 4.361], [2.045, 9.002, 9.561], [9.317, 9.23, 6.477], [2.259, 8.576, 3.528]], "Y": [[0.788, 6.53, 1.276], [4.085, 4.041, 2.605], [10.252, 7.065, 9.332], [3.544, 10.775, 1.066], [10.035, 9.496, 3.428], [9.295, 3.317, 5.641], [1.818, 3.221, 5.545], [5.841, 4.823, 5.624], [0.691, 0.141, 7.19], [7.471, 10.76, 1.127], [6.919, 5.069, 11.052]]}}, "run_times": ["melt and quench on the learned potential PET-MAD-S 1.6, 6 runs (98 to 101 atoms): 3,603 to 6,232 s each on 4 vCPUs (AMD EPYC, Intel Xeon).", "r²SCAN+rVV10 relaxation in VASP, 6 runs (98 to 101 atoms): 433 to 693 s each on 16 vCPUs (AMD EPYC, Intel Xeon).", "r²SCAN response to a field in VASP, 4 runs (99 to 101 atoms): 733 to 1,878 s each on 16 vCPUs (AMD EPYC, Intel Xeon).", "r²SCAN+rVV10 force constants in VASP, 4 runs (99 to 101 atoms): 559 to 700 s each on 16 vCPUs (AMD EPYC, Intel Xeon).", "r²SCAN+rVV10 elastic constants in VASP, 6 runs (98 to 101 atoms): 699 to 1,719 s each on 16 vCPUs (AMD EPYC, Intel Xeon).", "HSE06 levels in VASP, 4 runs (99 to 101 atoms): 200 to 294 s each on 16 vCPUs (AMD EPYC, Intel Xeon).", "r²SCAN optical spectrum in VASP, 4 runs (99 to 101 atoms): 597 to 815 s each on 16 vCPUs (AMD EPYC)."]}